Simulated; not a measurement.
{"formula": "La5Ga2Bi", "space_group": "I4/mcm", "property": "magnetic moments under pressure", "method": {"name": "r²SCAN, from cells of slightly less and more volume with the shape and atoms relaxed, at 0 K", "program": "dft", "known_error": "In our tests of r²SCAN on three strongly magnetic metals, the net moment's fall with pressure was within 12% of the measured one in two of them, but three times too small in YFe₂, and in 29 crystals whose d ln m/d ln V was 1 or more, another meta-GGA found no magnetic order in half, and typically differed by a factor of two in the rest."}, "notes": ["The values leave out spin–orbit coupling."], "caution": "The crystal's structure or ground state is in some doubt; see the notes after the results.", "structure": {"cell": {"a": 8.647, "c": 13.629}, "sites": [["La", "4c", 0, 0, 0], ["La", "16l", 0.1534, 0.6534, 0.1412], ["Ga", "8h", 0.3522, 0.8522, 0], ["Bi", "4a", 0, 0, 0.25]], "relaxed_in": "r²SCAN", "starting_structure": "a calculated one from the Alexandria database"}, "values": {"log_moment_slope_with_log_volume": 4.07, "hydrostatic_bulk_modulus_GPa": 41.6}, "ground_state": {"method": "r²SCAN", "program": "dft", "energy_above_hull_meV_per_atom": 3, "magnetic_order": "ferromagnetic"}, "notes_on_the_results": {"notes": ["With 2% less and more volume (steps of 0.02 in ln V), and the shape and atoms relaxed, in the same magnetic order, the pressure changes by +0.86 and −0.80 GPa, which is a bulk modulus of 41.6 GPa. Each 1% of volume changes a by 0.29% and c by 0.41%.", "The integral of the spin density's size, which is 0.16 μB per atom, changes by −6.12% when squeezed and by +10.18% when stretched, so d ln m/d ln V is 4.07. The net moment changes by −0.105 and +0.126 μB per formula unit.", "The remaining notes are on the crystal's structure and ground state.", "DFT often gives a metal weak moments that the real one lacks, so this one's may not be real."]}, "run_times": {"this_property": ["r²SCAN relaxation in a fixed cell, 7 runs (16 atoms, 200 k-points, spin-polarised): from 44 s (1 step) to 99 s (2 steps) on 16 vCPUs (AMD EPYC), summing to 9.1 min."]}}